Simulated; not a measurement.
{"formula": "Ag2Au3Ge", "space_group": "Cmmm", "property": "orbital make-up of the electronic states", "method": {"name": "r²SCAN, with Löwdin's projections of the states", "program": "our DFT code", "known_error": "In our tests on 61 crystals, our DFT code and VASP agreed within 0.05 eV on a centre and 1 point on a share nine times in ten, but another choice of orbitals often changes a share by 10 to 60% of itself, and typically moves a centre by 0.1 eV, or by 0.3 for an early metal's d and 0.7 for a metal's p."}, "notes": ["Our DFT code projects the states on free atoms' orbitals, made orthogonal by Löwdin's method, and our own script averages over energy, so counts and shares are approximate.", "A shell's centre is the mean energy of the middle 80% of its filled states, over all its element's atoms, and its marks are the means around their 10% and 90% points. Its count includes its share of the bonds, so a formally empty shell has one too.", "Energies are from the Fermi level, and states are counted down to −12 eV, or −17 for Ge 4s and Ge 4p. A shell may have gaps between its marks, so its centre is a mean and needn't be a level. Weight in a distant band can pull a mark far out, and the centre too.", "Densities of states are of both spins, and are converged to about 5%, except beside narrow peaks and in dips. Those at the Fermi level are averaged over about 0.1 eV, so beside a steep edge they take in its tail.", "These states are calculated without spin–orbit coupling, which would split Au 5d."], "caution": "Some of these results are doubtful; see the notes after them.", "structure": {"cell": {"a": 4.798, "b": 14.481, "c": 3.052}, "sites": [["Ag", "4i", 0, 0.3216, 0], ["Au", "2c", 0.5, 0, 0.5], ["Au", "4j", 0, 0.1552, 0.5], ["Ge", "2a", 0, 0, 0]], "relaxed_in": "r²SCAN", "starting_structure": "a calculated one from the Alexandria database"}, "values": {"filled_shells": {"Ag 4d": {"electrons_per_atom": 9.9, "centre_eV": -4.61, "lower_mark_eV": -6.2, "upper_mark_eV": -3.1}, "Au 5d": {"electrons_per_atom": 9.7, "centre_eV": -4.57, "lower_mark_eV": -6.2, "upper_mark_eV": -2.9}, "Ge 4s": {"electrons_per_atom": 1.8, "centre_eV": -8.17, "lower_mark_eV": -11.3, "upper_mark_eV": -1.2}, "Ge 4p": {"electrons_per_atom": 2.8, "centre_eV": -4.37, "lower_mark_eV": -7.7, "upper_mark_eV": -0.8}}, "states_at_the_fermi_level_per_eV_per_atom": 0.3, "mean_states_per_eV_per_atom_in_ranges_from_the_fermi_level": {"−1.5 to 0 eV": 0.29, "−0.3 to 0 eV": 0.31, "0 to 0.3 eV": 0.31, "0 to 1.5 eV": 0.28}, "shares_at_the_fermi_level_percent": {"Ge 4p": 23, "Au 5d": 14, "Ge 4s": 8, "Ag 4d": 5, "the rest": 50}, "states_at_the_fermi_level_per_eV_per_atom_of_its_element": {"Ag 4d": 0.048, "Au 5d": 0.088, "Ge 4s": 0.14, "Ge 4p": 0.42}}, "ground_state": {"method": "r²SCAN", "program": "our DFT code", "energy_above_hull_meV_per_atom": 107, "magnetic_order": "none"}, "notes_on_the_results": {"notes": ["Within 1.5 eV of the Fermi level the density of states, per eV and atom and averaged over about 0.1 eV, is highest (0.41) at the lower end of that range. Within 1.5 eV of the Fermi level it is lowest (0.23) at +0.70 eV.", "The rest of the states lies in shells that aren't named, such as most elements' outer s, or in no orbital, as between the atoms. At the Fermi level it is so large that the named shells are a poor description. Most metals' empty p shells aren't projected on, so their neighbours' counts and shares take in part of that weight."]}, "run_times": {"this_property": ["Our DFT code, r²SCAN single point with density of states (6 atoms, 768 k-points, 4,725-point k-mesh for the density of states): 23 s on 16 vCPUs (AMD EPYC)."]}}